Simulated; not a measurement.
{"formula": "Rh2PdZn9", "space_group": "P4/mmm", "property": "Bader charges", "method": {"name": "r²SCAN, with Bader's analysis of the density", "program": "our DFT code", "known_error": "In our tests on over 100 crystals, our DFT code's and VASP's mean charges of an element differed by 0.01 e in the median, and by about 0.3 e at most, in perchlorates, where our DFT code's match a calculation with all the electrons."}, "notes": ["A Bader charge is not an oxidation state: in a salt it's usually smaller, and in an alloy it also counts how the atoms share the space.", "Our own script averages the atoms' charges, and gives any maximum of the density on a bond between two like atoms of a non-metal or metalloid to those atoms.", "Electrons between the atoms, as in an electride, count as an atom's unless the density has a maximum there."], "values": {"mean_charges_e": {"Rh": -0.68, "Pd": -0.63, "Zn": 0.22}, "mean_basin_volumes_Å3": {"Rh": 17.4, "Pd": 17.5, "Zn": 12.3}}, "structure": {"cell": {"a": 3.77, "c": 11.479}, "sites": [["Rh", "2g", 0, 0, 0.339], ["Pd", "1a", 0, 0, 0], ["Zn", "1c", 0.5, 0.5, 0], ["Zn", "2e", 0, 0.5, 0.5], ["Zn", "2h", 0.5, 0.5, 0.3318], ["Zn", "4i", 0, 0.5, 0.1701]], "relaxed_in": "r²SCAN", "starting_structure": "a calculated one from the Alexandria database"}, "ground_state": {"method": "r²SCAN", "program": "our DFT code", "energy_above_hull_meV_per_atom": 24, "magnetic_order": "none"}, "run_times": {"this_property": ["Our DFT code, r²SCAN single point with Bader charges (12 atoms, 588 k-points): 35 s on 4 vCPUs (AMD EPYC)."]}}